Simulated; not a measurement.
{"formula": "TiN", "space_group": "Fm-3m", "property": "core-level binding energy in X-ray photoemission", "of": {"line": "N 1s"}, "method": {"name": "HSE06 without the valence electrons' spin–orbit coupling, with a core electron lifted to the Fermi level on one atom in a supercell of 54 atoms, and the valence electrons relaxed (ΔSCF)", "program": "dft", "known_error": "In our tests without moments, this calculation in HSE06 missed 25 measured lines of B to Ti by 0.45 eV on average, mostly on the low side."}, "notes": ["The energies are the calculation's own, with no measured line to set their scale. In the supercell, the DFT code's search for a lower state of the electrons was off. Satellites, vibrations and surfaces are left out."], "values": {"binding_energy_from_the_fermi_level_eV": 397.01, "counted_from": "the Fermi level"}, "structure": {"cell": {"a": 4.232}, "sites": [["Ti", "4a", 0, 0, 0], ["N", "4b", 0.5, 0.5, 0.5]], "relaxed_in": "r²SCAN", "starting_structure": "a measured one from the Crystallography Open Database"}, "ground_state": {"method": "r²SCAN", "program": "dft", "energy_above_hull_meV_per_atom": 0, "magnetic_order": "none"}, "notes_on_the_results": {"notes": ["The same calculation in plain r²SCAN gives 397.26 eV. Part of that difference is the core's own, and alike in all of the element's crystals."]}, "run_times": {"this_property": ["HSE06 single point (2 atoms, 12×12×12 k-mesh): 16 s on 16 vCPUs (AMD EPYC).", "HSE06 ΔSCF core-level binding energy from a ground state and a spin-polarised core-hole run (54 atoms, 4×4×4 k-mesh): 2.4 h on 16 vCPUs (AMD EPYC).", "r²SCAN single point (2 atoms, 12×12×12 k-mesh): 5 s on 4 vCPUs (AMD EPYC).", "r²SCAN ΔSCF core-level binding energy from a ground state and a spin-polarised core-hole run (54 atoms, 4×4×4 k-mesh): 40 s on 16 vCPUs (AMD EPYC).", "Together these used 38 vCPU-hours."]}}